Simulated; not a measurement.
{"formula": "C8H6CdCl2N4", "space_group": "Cmcm", "property": "Seebeck coefficient against doping and temperature", "of": {"carriers": "electrons"}, "method": {"name": "Boltzmann equation at a constant relaxation time, on HSE06's bands with spin–orbit coupling, as our own script fitted them to its levels and r²SCAN's", "program": "The DFT code and BoltzTraP2 26.3.1", "known_error": "In our only tests with gaps over 1 eV in r²SCAN, on three oxides and TiCoSb, whose gaps reach 2.2 eV, it fell short of all 14 measured coefficients, typically by a third."}, "notes": ["BoltzTraP2 interpolated the bands from 137 k-points that symmetry leaves distinct, and misses further points near the edges by about 1 meV.", "Each mass is that of one parabolic band with as many electrons and the same conductivity or Seebeck coefficient.", "While one sign of carrier conducts, the coefficient depends on how the relaxation time changes with energy, and not on its length. The second set of values has scattering in proportion to the density of states, which in doped crystals missed measurements by more, nearly always falling short, and sometimes had the wrong sign.", "The highest power factor is sought among the dopings of 10¹⁷ to 10²¹ per cm³ that give the coefficient the carriers' own sign, and leave the Fermi level within 0.5 eV of the gap.", "Doping only moves the Fermi level in the static crystal's bands, which is crude at 10²¹ per cm³. Phonon drag and polarons are left out, and whether the crystal can be so doped or so heated isn't calculated.", "The remaining notes are on the crystal's structure and ground state.", "The gap in r²SCAN+rVV10 is typically 20 to 30% too narrow, by our tests."], "caution": "Some of these results are doubtful; see the notes after them.", "values": {"net_doping_per_cm3": [1e+18, 1e+19, 1e+20, 1e+21], "seebeck_coefficient_microvolt_per_K": {"300 K": [-689, -491, -293, -95], "600 K": [-734, -536, -337, -132], "900 K": [-752, -554, -355, -147]}, "seebeck_coefficient_with_scattering_by_density_of_states_microvolt_per_K": {"300 K": [-687, -489, -299, -132], "600 K": [-769, -571, -373, -171], "900 K": [-785, -587, -387, -177]}, "seebeck_coefficient_by_axis_microvolt_per_K": {"a": {"300 K": [-624, -425, -226, -30], "600 K": [-681, -482, -284, -98], "900 K": [-719, -521, -323, -133]}, "b": {"300 K": [-618, -420, -221, -22], "600 K": [-667, -468, -269, -69], "900 K": [-696, -498, -299, -101]}, "c": {"300 K": [-701, -503, -304, -100], "600 K": [-740, -542, -342, -135], "900 K": [-755, -557, -358, -149]}}, "conductivity_over_relaxation_time_1e18_per_ohm_m_s": {"300 K": [0.0065, 0.065, 0.64, 5.9], "600 K": [0.006, 0.06, 0.59, 5.7], "900 K": [0.0057, 0.057, 0.57, 5.6]}, "conductivity_over_relaxation_time_by_axis_1e18_per_ohm_m_s": {"a": {"300 K": [0.002, 0.02, 0.18, 0.85], "600 K": [0.0011, 0.011, 0.11, 0.73], "900 K": [0.00088, 0.0088, 0.085, 0.7]}, "b": {"300 K": [0.0009, 0.009, 0.082, 0.36], "600 K": [0.00047, 0.0047, 0.045, 0.28], "900 K": [0.00034, 0.0034, 0.033, 0.24]}, "c": {"300 K": [0.017, 0.17, 1.7, 16], "600 K": [0.016, 0.16, 1.6, 16], "900 K": [0.016, 0.16, 1.6, 16]}}, "fermi_level_above_the_conduction_band_bottom_eV": {"300 K": [-0.15, -0.09, -0.03, 0.06], "600 K": [-0.34, -0.22, -0.1, 0.06], "900 K": [-0.54, -0.36, -0.18, 0.04]}, "conductivity_mass_in_electron_masses": {"300 K": [4.4, 4.4, 4.4, 4.8], "600 K": [4.7, 4.7, 4.7, 4.9], "900 K": [4.9, 4.9, 4.9, 5.1]}, "seebeck_mass_in_electron_masses": {"300 K": [4.6, 4.6, 4.5, 3.4], "600 K": [3.2, 3.2, 3.2, 2.6], "900 K": [2.5, 2.5, 2.4, 2.0]}, "highest_power_factor_over_relaxation_time_1e10_W_per_m_K2_s": {"300 K": 7.5, "600 K": 11, "900 K": 13}, "doping_at_that_power_factor_per_cm3": {"300 K": 4e+20, "600 K": 6e+20, "900 K": 7e+20}, "seebeck_coefficient_at_that_power_factor_microvolt_per_K": {"300 K": -178, "600 K": -185, "900 K": -187}, "gap_of_these_bands_eV": 3.21}, "structure": {"cell": {"a": 11.688, "b": 11.552, "c": 7.421}, "sites": [["Cd", "4c", 0, 0.0103, 0.25], ["C", "8g", 0.063, 0.4893, 0.25], ["C", "8g", 0.1269, 0.3881, 0.25], ["C", "8g", 0.1262, 0.5929, 0.25], ["C", "8g", 0.2452, 0.3984, 0.25], ["N", "8g", 0.2015, 0, 0.25], ["N", "8g", 0.2394, 0.5982, 0.25], ["H", "8g", 0.0844, 0.6766, 0.25], ["H", "8g", 0.0894, 0.3025, 0.25], ["H", "8g", 0.2003, 0.8229, 0.25], ["Cl", "8f", 0, 0.161, 0.5091]], "relaxed_in": "r²SCAN+rVV10", "starting_structure": "a measured one from the Crystallography Open Database"}, "ground_state": {"method": "r²SCAN+rVV10", "program": "dft", "energy_above_hull_meV_per_atom": 308, "magnetic_order": "none"}, "notes_on_the_results": {"notes": ["The bands are r²SCAN's, corrected by a fit to HSE06's own levels at 59 k-points. Near the edges the fit misses a point that is left out of it by about 30 meV, on average.", "The bands have a gap of 3.21 eV, against a gap of 2.14 eV in r²SCAN with spin–orbit coupling.", "Within 0.3 eV of their bottom, the conduction bands have minima at Γ (one valley). Near the valence band's top the fit misses one of HSE06's own levels by 99 meV.", "The values without an axis are for grains of all orientations side by side. It can conduct under 5% as well along a and along b as it does at best, so the coefficient there is of little use."]}, "run_times": {"this_property": ["r²SCAN single point (42 atoms, 3×3×3 k-mesh): 11 s on 4 vCPUs (AMD EPYC).", "r²SCAN single point (42 atoms, 96 k-points): 16 s on 16 vCPUs (AMD EPYC).", "r²SCAN single point with band energies, 2 runs (42 atoms, 3×3×3 k-mesh): 7 s (bands at 4 k-points) and 14 s (bands at 43 k-points) on 16 vCPUs (AMD EPYC).", "r²SCAN+SOC single point with band energies, 6 runs (42 atoms, 3×3×3 k-mesh): from 26 s (bands at 5 k-points) to 80 s (bands at 48 k-points) on 16 vCPUs (Intel Xeon), summing to 4.5 min.", "Gaussian-process model of a hybrid's correction to the bands, 5 runs: 1 to 2 s each on 4 vCPUs (AMD EPYC), summing to 8 s.", "HSE06+SOC single point with band energies, 5 runs (42 atoms, 8 k-points, light settings): from 96 s (bands at 12 k-points) to 3.8 min (bands at 9 k-points) on 32 vCPUs, summing to 13 min.", "BoltzTraP2, band interpolation and Boltzmann transport (42 atoms, 15 bands, 137 irreducible k-points): 3 s on 4 vCPUs (AMD EPYC).", "BoltzTraP2, band interpolation and search for valleys (42 atoms, 15 bands, 137 irreducible k-points): 2 s on 4 vCPUs (AMD EPYC).", "Together these used 8.2 vCPU-hours."]}}